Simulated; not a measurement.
{"formula": "ZrCu2Zn", "space_group": "P6_3/mmc", "property": "Bader charges", "method": {"name": "r²SCAN, with Bader's analysis of the density", "program": "our DFT code", "known_error": "In our tests on over 100 crystals, our DFT code's and VASP's mean charges of an element differed by 0.01 e in the median, and by about 0.3 e at most, in perchlorates, where our DFT code's match a calculation with all the electrons."}, "notes": ["A Bader charge is not an oxidation state: in a salt it's usually smaller, and in an alloy it also counts how the atoms share the space.", "Our own script averages the atoms' charges, and gives any maximum of the density on a bond between two like atoms of a non-metal or metalloid to those atoms.", "Electrons between the atoms, as in an electride, count as an atom's unless the density has a maximum there."], "structure": {"cell": {"a": 4.194, "c": 7.903}, "sites": [["Zr", "2c", "1/3", "2/3", 0.25], ["Cu", "4f", "1/3", "2/3", 0.5868], ["Zn", "2a", 0, 0, 0]], "relaxed_in": "r²SCAN", "starting_structure": "a calculated one from the Open Quantum Materials Database"}, "values": {"mean_charges_e": {"Zr": 1.58, "Cu": -0.74, "Zn": -0.11}, "mean_basin_volumes_Å3": {"Zr": 14.5, "Cu": 15.3, "Zn": 15.1}}, "ground_state": {"method": "r²SCAN", "program": "our DFT code", "energy_above_hull_meV_per_atom": 12, "magnetic_order": "none"}, "notes_on_the_results": {"notes": ["The remaining notes are on the crystal's structure and ground state.", "The crystal lies 12 meV per atom above another structure of this formula, a measured one (COD 1524552) in space group Fm-3m."]}, "run_times": {"this_property": ["Our DFT code, r²SCAN single point with Bader charges (8 atoms, 1,008 k-points): 47 s on 4 vCPUs (Intel Xeon)."]}}